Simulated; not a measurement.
{"formula": "CeHf3O8", "space_group": "P1", "property": "point defect", "of": {"defect": "interstitial O"}, "method": {"name": "r²SCAN supercell at one k-point, searched from several starting structures in PBEsol, corrected for its size, and set against HSE06's band edges", "program": "VASP 6.6.1, with our DFT code for the band edges and the permittivity, and pydefect 0.10.1 for the correction", "known_error": "This sort of defect wasn't checked systematically, but donors' levels deeper than 0.1 eV were 0.4 eV from measured ones on average, and anion vacancies' 0.6 eV; formation energies were 0.5 eV off for Schottky and Frenkel pairs, nearly all in halides, and a like calculation of neutral oxygen vacancies was 0.8 eV off."}, "notes": ["Charges from +4 to −2 were calculated, in a supercell of 96 atoms whose images lie 10.6 Å apart. There, at one mean-value k-point, away from Γ, VASP relaxed 22 defect structures with PBEsol, and then, with r²SCAN, the best at each charge that the defect held. A relaxation stops, often at its first step in the second functional, once it is predicted to gain under 4 meV more in the first or 8 meV in the second, and that gain is counted. One that runs out of steps may have up to 50 meV left. The size correction (after Kumagai and Oba) uses a static permittivity of 25 to 32 by axis.", "The band edges are HSE06's, by our DFT code, 3.7 eV apart. Aligned by the mean electrostatic potential, HSE06's valence-band top lies 0.66 eV below r²SCAN's, and its conduction-band bottom 0.85 eV above r²SCAN's, whose gap is 2.15 eV with the supercell's settings. These values leave out spin–orbit coupling, which narrows the ground state's gap by 0.12 eV. Unless it is said below, a deep level stays put while those edges move, so its depth changes by that edge's shift.", "Each charge's spin was chosen in PBEsol, at a k-point that splits degenerate levels, so a higher one may be the true one. Only its likeliest places were calculated, so a lower one may have been missed. Only the nearest neighbours are listed, so longer bonds may be left out.", "The remaining notes are on the crystal's structure and ground state.", "The gap in r²SCAN is typically 20 to 30% too narrow, by our tests.", "With spin–orbit coupling a gap in r²SCAN is usually too narrow, so it needn't be nearer the real one than the gap without."], "caution": "Some of these results are doubtful; see the notes after them.", "values": {"stable_charges": null, "transition_levels": null, "formation_energy_with_fermi_level_at_valence_band_top_eV": null, "formation_energy_with_fermi_level_in_mid_gap_eV": null}, "structure": {"cell": {"a": 5.154, "b": 5.175, "c": 5.311, "alpha": 91.42, "beta": 90.39, "gamma": 91.58}, "sites": [["Ce", "1a", 0, 0, 0], ["Hf", "1a", 0.0246, 0.5139, 0.4563], ["Hf", "1a", 0.4815, 0.5132, 0.9538], ["Hf", "1a", 0.4838, 0.0194, 0.513], ["O", "1a", 0.2192, 0.2694, 0.705], ["O", "1a", 0.244, 0.7559, 0.74], ["O", "1a", 0.2951, 0.7592, 0.2535], ["O", "1a", 0.2996, 0.2706, 0.2233], ["O", "1a", 0.6626, 0.1782, 0.8456], ["O", "1a", 0.7218, 0.6904, 0.6495], ["O", "1a", 0.8116, 0.6293, 0.1434], ["O", "1a", 0.8166, 0.1615, 0.365]], "relaxed_in": "r²SCAN", "starting_structure": "an ordered model of a disordered alloy, made by putting other elements into a structure from the Materials Project or the Crystallography Open Database and relaxing it with the learned potential PET-OMat"}, "ground_state": {"method": "r²SCAN", "program": "our DFT code", "energy_above_hull_meV_per_atom": 56, "magnetic_order": "none"}, "notes_on_the_results": {"notes": ["The defect's levels aren't settled, since at a charge of −2 a run didn't finish or didn't settle.", "The study goes on without counting those runs of the defect, so none of the numbers below is settled. As the Fermi level rises through the gap, the defect's charge goes from +3 to +2, then 0, then −2. (+3/+2) lies 0.50 eV above the valence-band top and 3.15 eV below the conduction-band bottom. (+2/0) lies 1.19 eV above the valence-band top and 2.47 eV below the conduction-band bottom. It takes more than one electron at once (negative U), and there the charge +1 lies 1.26 eV higher. (0/−2) lies 1.85 eV above the valence-band top and 1.80 eV below the conduction-band bottom. It takes more than one electron at once (negative U), and there the charge −1 lies 0.20 eV higher.", "At a charge of −2, it has 2 Hf at 2.02 to 2.09 Å, 1 Ce at 2.20 Å and 3 O at 2.36 to 2.44 Å, and 2 O atoms have moved 0.7 to 0.9 Å away from it. At a charge of 0, it has 1 O at 1.48 Å. At a charge of +2, it has 1 O at 1.50 Å, and one O atom has moved 1.2 Å away from it. At a charge of +3, with one unpaired electron and 69% of the atoms' spin on two O, it has 1 O at 1.44 Å, and one O atom has moved 1.1 Å away from it.", "Formation energy, not settled: 2.69 eV with the Fermi level in mid-gap (−0.20 eV at the valence-band top and −0.92 eV at the conduction-band bottom), under the conditions of growth that favour the defect most, with a chemical potential, counted from the element at 0 K, of −1.10 eV for O, in equilibrium with O₂ gas at 1000 K and 1 bar. Under the conditions that favour it least, it costs 2.03 eV more. Where the energy is below zero, the defect would form until it had moved the Fermi level. These energies put the crystal 56 meV per atom above its competing phases of other formulas, so it is taken as level with them, which narrows the chemical potentials' range or fixes them.", "At a charge of −1 the defect can capture an electron from the conduction-band bottom, which frees 2.00 eV. Its luminescence isn't settled, since its levels aren't, so these numbers are only for information. The atoms then move, by 2.9 amu^½ Å in mass-weighted distance, and give 1.20 eV to phonons, so the emission peaks at 0.80 eV. Of that relaxation, 0.27 eV is the correction for the cell's size, mostly for the ions' polarisation beyond it. The motion and its forces are only those within the cell. By the forces that set off that motion, the phonons' mean energy is 53 meV, and so the Huang–Rhys factor is 22. That makes the band 0.60 eV wide at half its height in the cold, and 0.68 eV at 300 K. The two states' parabolas cross 0.13 eV up, which is the classical barrier to capture without light. Any error in HSE06's gap passes into these energies. This capture is at the level (−1/−2), 1.65 eV above the valence-band top and 2.00 eV below the conduction-band bottom. That isn't among the levels above, since the state at a charge of −1 misses being stable by 0.20 eV where it comes nearest. In that state, with one unpaired electron and 81% of the atoms' spin on two O, it has 2 Hf at 2.04 to 2.17 Å, 3 O at 2.08 to 2.47 Å and 1 Ce at 2.32 Å.", "At a charge of −2 at least one starting structure didn't settle, or rearranged the whole cell, and is left out. Much of the conduction-band bottom lies on Ce, whose 4f levels r²SCAN misplaces, so the defect's levels are less sure than usual."]}, "run_times": {"this_property": ["Our DFT code, r²SCAN single point (12 atoms, 72 k-points): 21 s on 4 vCPUs (AMD EPYC).", "Our DFT code, HSE06 single point with band energies (12 atoms, 72 k-points, bands at 3 k-points): 1.7 min on 16 vCPUs (AMD EPYC).", "Our DFT code, r²SCAN single point with band energies (12 atoms, 128 k-points, bands at 4 k-points): 43 s on 4 vCPUs (AMD EPYC).", "Our DFT code, r²SCAN DFPT Γ-point phonons, permittivity and Born charges with their ground state (12 atoms, 108 k-points, 144-point k-mesh for the field's response in a reduced basis): 17 min on 16 vCPUs (AMD EPYC).", "pydefect, finite-size charge corrections, 31 runs: 1 to 4 s each on 4 vCPUs, summing to 71 s.", "Its runs, timed or not, include those on the perfect crystal, and any on an element, but not those behind its hull of competing phases."]}}